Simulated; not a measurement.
{"formula": "BaEu2ZnO5", "space_group": "Pnma", "property": "the electronic and static permittivities, Born charges and optical vibrations at Γ", "method": {"name": "the dielectric response, starting from the crystal as relaxed in r²SCAN", "program": "our DFT code", "run_in": "PBEsol+U", "as_run": ["In r²SCAN the gap is under 0.3 eV, so the crystal was relaxed again in PBEsol+U, with a U of 8.8 eV on Eu. Its cell is then 1.9% smaller, and its gap on the k-mesh is 2.41 eV."], "by_quantity": ["birefringence: PBEsol+U, of the electrons alone, at long wavelengths, on the crystal relaxed again in that, with a U of 8.8 eV on Eu; in size", "electronic permittivity, static permittivity: PBEsol+U, on the crystal relaxed again in that, with a U of 8.8 eV on Eu", "refractive index: PBEsol+U, of the electrons alone, at long wavelengths, on the crystal relaxed again in that, with a U of 8.8 eV on Eu"], "in_general": "Perturbation theory gives the electronic permittivity and, except in most magnets, the Born charges. Where it can't take the ground state's functional, another stands in. Harmonic vibrations give the ions' part. Against measurements, r²SCAN's electronic permittivity was typically 5% off (HSE06's 2%), at worst 31% high or 66% low, and the top frequency 3%. Across 120 crystals, r²SCAN's static permittivity was typically 4% off below 20, and 21% above. Our DFT code gives the electrons' response and force constants. A repeat uses VASP. Our own scripts take slopes where runs give only forces or Berry phases, impose symmetry and sum rules, find the modes, and apply Gonze and Lee's formulas.", "caveats": ["In our tests on other crystals, without a U, PBEsol's electronic permittivity was typically 10% above measurement, and more at narrow gaps."]}, "notes": ["Our DFT code calculated the response to a field and the vibrations at Γ by perturbation theory in PBEsol+U, for the relaxed crystal, in its magnetic order."], "caution": "Some of these results are doubtful; see the notes after them.", "values": {"electronic_permittivity": 4.81, "static_permittivity": 23.8, "refractive_index": 2.192, "birefringence": 0.035, "lowest_optical_vibration_at_Γ_in_cm⁻¹": 47, "highest_vibration_at_Γ_without_the_longitudinal_shift_in_cm⁻¹": 578, "highest_vibration_at_Γ_with_the_longitudinal_shift_in_cm⁻¹": 582}, "structure": {"cell": {"a": 12.522, "b": 5.778, "c": 7.2}, "sites": [["Ba", "4c", 0.0998, 0.25, 0.073], ["Eu", "4c", 0.2092, 0.25, 0.6166], ["Eu", "4c", 0.4263, 0.25, 0.895], ["Zn", "4c", 0.3506, 0.25, 0.3052], ["O", "4c", 0.4017, 0.25, 0.5651], ["O", "8d", 0.0655, 0.5052, 0.6688], ["O", "8d", 0.2253, 0.004, 0.353]], "relaxed_in": "r²SCAN", "starting_structure": "a measured one from the Crystallography Open Database"}, "notes_on_the_results": {"notes": ["In r²SCAN the gap is under 0.3 eV, so the crystal was relaxed again in PBEsol+U, with a U of 8.8 eV on Eu. Its cell is then 1.9% smaller, and its gap on the k-mesh is 2.41 eV. In our tests on other crystals, without a U, PBEsol's electronic permittivity was typically 10% above measurement, and more at narrow gaps.", "Electronic permittivity ε∞, with the ions held: 4.89 along a, 4.80 along b and 4.73 along c, with a mean of 4.81. Well below the gap and above the vibrations, the mean gives a refractive index of 2.192, and the birefringence is 0.035.", "Born charges in e, as means over directions, with their range over an element's sites: Ba +2.83, Eu +3.85 to +3.92, Zn +2.11, O −2.58 to −2.50.", "Static permittivity, with the ions free and the cell held: 22.0 along a, 27.9 along b and 21.6 along c, with a mean of 23.8. Of the 19.0 that the ions add to the mean, 2.33 comes from the vibration at 287 cm⁻¹ (kinetic energy 80% O and 11% Zn), 2.14 from that at 195 cm⁻¹ (86% O) and 1.93 from that at 69 cm⁻¹ (72% O and 21% Ba). The lowest vibration that adds 0.1 or more is at 64 cm⁻¹ (77% Ba and 19% Eu), and adds 0.50. The polar vibrations' mean frequency, weighted by what each adds and taken over inverse squares, is 120 cm⁻¹.", "Optical vibrations at Γ, without the longitudinal shift, run from 47 to 578 cm⁻¹, and number 105. The lowest one's kinetic energy is 45% Eu, 26% Ba and 25% O, and the highest one's 99% O. With the field that a long polar wave brings, the highest frequency in any direction is 582 cm⁻¹."], "on_the_method": {"caveats": ["The U on europium was fitted here to EuO's measured band gap, on which the electrons' permittivity depends, though not to any measured permittivity."]}}, "run_times": {"this_calculation": ["Our DFT code, PBEsol+U single point, 2 runs (36 atoms, 16 k-points, spin-polarised): 46 to 53 s each on 4 vCPUs (AMD EPYC).", "Our DFT code, PBEsol+U single point (36 atoms, 80 k-points, spin-polarised): 48 s on 16 vCPUs (AMD EPYC).", "Our DFT code, PBEsol+U search for the lowest filling of the orbitals (36 atoms, 6 k-points, spin-polarised, light settings): 5.3 min on 4 vCPUs (AMD EPYC).", "Our DFT code, PBEsol+U relaxation (36 atoms, 16 k-points, spin-polarised, 6 steps): 59 s on 16 vCPUs (AMD EPYC).", "Our DFT code, PBEsol+U single point with band energies, 5 runs (36 atoms, 80 k-points, spin-polarised): from 27 s to 74 s (both of those: bands at 12 k-points) on 16 vCPUs, summing to 4.4 min.", "Our DFT code, PBEsol+U DFPT Γ-point phonons, permittivity and Born charges with their ground state (36 atoms, 36 k-points, 144-point k-mesh for the field's response in a reduced basis, spin-polarised): 71 min on 32 vCPUs (AMD EPYC).", "Together these used 40 vCPU-hours."]}}